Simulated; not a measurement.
{"formula": "AlAsSe3", "space_group": "C2/m", "property": "orbital make-up of the electronic states", "method": {"name": "r²SCAN+rVV10, with Löwdin's projections of the states", "program": "our DFT code", "known_error": "In our tests on 61 crystals, our DFT code and VASP agreed within 0.05 eV on a centre and 1 point on a share nine times in ten, but another choice of orbitals often changes a share by 10 to 60% of itself, and typically moves a centre by 0.1 eV, or by 0.3 for an early metal's d and 0.7 for a metal's p."}, "notes": ["Our DFT code projects the states on free atoms' orbitals, made orthogonal by Löwdin's method, and our own script averages over energy, so counts and shares are approximate.", "A shell's centre is the mean energy of the middle 80% of its filled states, over all its element's atoms, and its marks are the means around their 10% and 90% points. Its count includes its share of the bonds, so a formally empty shell has one too.", "Energies are from the valence-band top, and states are counted down to −17 eV. A shell may have gaps between its marks, so its centre is a mean and needn't be a level. Weight in a distant band can pull a mark far out, and the centre too.", "The shares of the highest filled and the lowest empty state are means over any states that are degenerate with them. Those within 0.3 eV can differ, since a flatter band nearby can outweigh that state.", "The rest of the states lies in shells that aren't named, such as most elements' outer s, or in no orbital, as between the atoms.", "These states are calculated without spin–orbit coupling, which would split Se 4p."], "caution": "The crystal's structure or ground state is in some doubt; see the notes after the results.", "structure": {"cell": {"a": 17.169, "b": 3.52, "c": 10.096, "beta": 119.74}, "sites": [["Al", "4i", 0.1634, 0, 0.4056], ["As", "4i", 0.4473, 0, 0.2508], ["Se", "4i", 0.1409, 0, 0.9237], ["Se", "4i", 0.3017, 0, 0.3954], ["Se", "4i", 0.4249, 0, 0.7931]], "relaxed_in": "r²SCAN+rVV10", "starting_structure": "a calculated one from the Alexandria database"}, "values": {"filled_shells": {"Al 3p": {"electrons_per_atom": 1.7, "centre_eV": null, "lower_mark_eV": null, "upper_mark_eV": -1.6}, "As 4s": {"electrons_per_atom": 1.8, "centre_eV": -10.7, "lower_mark_eV": -15.0, "upper_mark_eV": -4.0}, "As 4p": {"electrons_per_atom": 2.9, "centre_eV": null, "lower_mark_eV": null, "upper_mark_eV": -1.7}, "Se 4p": {"electrons_per_atom": 4.4, "centre_eV": -2.61, "lower_mark_eV": -5.6, "upper_mark_eV": -0.6}}, "shares_within_0.3_eV_of_the_valence_band_top_percent": {"Se 4p": 92, "As 4p": 3, "As 4s": 2, "Al 3p": 1, "the rest": 3}, "shares_within_0.3_eV_of_the_conduction_band_bottom_percent": {"Se 4p": 35, "As 4p": 32, "As 4s": 11, "Al 3p": 7, "the rest": 15}, "shares_of_the_highest_filled_state_percent": {"Se 4p": 97, "Al 3p": 1, "the rest": 2}, "shares_of_the_lowest_empty_state_percent": {"Se 4p": 35, "As 4p": 29, "As 4s": 13, "Al 3p": 8, "the rest": 15}}, "ground_state": {"method": "r²SCAN+rVV10", "program": "our DFT code", "energy_above_hull_meV_per_atom": 82, "magnetic_order": "none"}, "notes_on_the_results": {"notes": ["Part of Al 3p lies far down, among the s bands, which pull its lower mark down to −13.4 eV, and can pull its centre too, which comes out at −6.23 eV, so neither is given as a value.", "Part of As 4p lies far down, among the s bands, which pull its lower mark down to −10.6 eV, and can pull its centre too, which comes out at −4.08 eV, so neither is given as a value.", "The remaining notes are on the crystal's structure and ground state.", "At its size, the gap in r²SCAN+rVV10 is typically 20 to 40% too narrow, by our tests, and can be under half the real one."]}, "run_times": {"this_property": ["Our DFT code, r²SCAN+rVV10 single point with density of states (10 atoms, 8×8×8 k-mesh, 17×17×17 k-mesh for the density of states): 2.0 min on 16 vCPUs (AMD EPYC)."]}}